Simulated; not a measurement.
{"formula": "SnSbSe", "space_group": "R-3m", "property": "band gap under pressure", "method": {"name": "r²SCAN+rVV10, from cells of slightly less and more volume with the shape and atoms relaxed, at 0 K", "program": "dft", "known_error": "In our tests of r²SCAN on nine mostly stiff crystals without moments, the gap's dE/d ln V was on average 1.0 eV from the measured one and its dE/dP 7 meV per GPa, though a soft crystal's error per GPa can be many times that."}, "notes": ["Its molecules, chains or layers are only weakly bound to one another, so the modulus, and any slope per GPa, is rough.", "The remaining notes are on the crystal's structure and ground state.", "The ground state's two gaps alone don't show whether spin–orbit coupling has inverted the bands."], "caution": "Some of these results are doubtful; see the notes after them.", "values": {"gap_slope_with_pressure_meV_per_GPa": null, "gap_slope_with_log_volume_eV": null, "least_direct_gap_slope_with_log_volume_eV": null, "hydrostatic_bulk_modulus_GPa": 25.7}, "structure": {"cell": {"a": 4.16, "c": 35.794}, "sites": [["Sn", "6c", 0, 0, 0.0863], ["Sb", "6c", 0, 0, 0.3555], ["Se", "6c", 0, 0, 0.2092]], "relaxed_in": "r²SCAN+rVV10", "starting_structure": "a calculated one from the Alexandria database"}, "ground_state": {"method": "r²SCAN+rVV10", "program": "dft", "energy_above_hull_meV_per_atom": 57, "band_gap_eV": 0.15, "band_gap_with_spin_orbit_eV": 0.08, "magnetic_order": "none"}, "notes_on_the_results": {"notes": ["With 1% less and more volume (steps of 0.01 in ln V), and the shape and atoms relaxed, the pressure changes by +0.27 and −0.25 GPa, which is a bulk modulus of 25.7 GPa. Each 1% of volume changes a by 0.13% and c by 0.73%.", "The r²SCAN+rVV10 gap changes by −53 meV when squeezed and by +38 meV when stretched. Those make no single slope. The squeezed side alone gives a dE/d ln V of 5.29 eV and the stretched side 3.75, and neither counts as a result.", "The least direct gap changes by −40 meV when squeezed and by +26 meV when stretched. Those make no single slope. The squeezed side alone gives a dE/d ln V of 4.01 eV and the stretched side 2.61, and neither counts as a result.", "Spin–orbit coupling may invert the bands, and these values, which leave it out, could then be far off.", "The remaining notes are on the crystal's structure and ground state.", "In r²SCAN+rVV10, a gap as narrow as this crystal's is often half the real one, or less."]}, "run_times": {"this_property": ["r²SCAN+rVV10 relaxation in a fixed cell, 5 runs (6 atoms, 338 k-points): from 4 s (1 step) to 24 s (5 steps) on 16 vCPUs, summing to 68 s.", "r²SCAN+rVV10 single point with band energies (6 atoms, 338 k-points, bands at 147 k-points): 20 s on 16 vCPUs (Intel Xeon).", "r²SCAN+rVV10 single point with band energies, 2 runs (6 atoms, 128 k-points): 13 s (bands at 90 k-points) and 16 s (bands at 91 k-points) on 4 vCPUs (Intel Xeon).", "Together these used 25 vCPU-minutes."]}}